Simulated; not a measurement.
{"formula": "YP3O9", "space_group": "Cc", "property": "lattice thermal conductivity", "of": {"temperature_K": 300}, "method": {"name": "the phonons' Boltzmann equation with three-phonon, four-phonon and isotope scattering, and wave-like tunnelling between branches, on forces from r²SCAN", "program": "The DFT code, phono3py 4.13 and FourPhonon 1.3, with our own scripts for the force constants", "known_error": "In our tests near 300 K, some in PBEsol, crystals that were too anharmonic for this method or had imaginary modes came out at 0.3 to 4 times the measured value."}, "notes": ["The crystal is taken as perfectly ordered, and any mixing of its elements on one kind of site, as in a solid solution, would usually lower the conductivity, and greatly if their masses differ widely.", "An element's sites are numbered in the order in which the structure lists them.", "Wavevectors q are in the reciprocal axes of the conventional cell.", "The remaining notes are on the crystal's structure and ground state.", "A real form can lie above another if it is made at high pressure or temperature. DFT can also misrank two forms, as r²SCAN puts rutile above anatase, and hcp Co above bcc.", "The gap in r²SCAN is typically 20 to 30% too narrow, by our tests."], "caution": "Some of these results are doubtful; see the notes after them.", "structure": {"cell": {"a": 14.229, "b": 6.743, "c": 10.078, "beta": 127.59}, "sites": [["Y", "4a", 0, 0.2332, 0], ["P", "4a", 0.152, 0.4114, 0.8349], ["P", "4a", 0.2573, 0.0822, 0.7735], ["P", "4a", 0.3469, 0.3949, 0.6623], ["O", "4a", 0.068, 0.3181, 0.8579], ["O", "4a", 0.1026, 0.4898, 0.1725], ["O", "4a", 0.1363, 0.013, 0.6322], ["O", "4a", 0.2288, 0.4285, 0.4777], ["O", "4a", 0.2505, 0.2529, 0.8774], ["O", "4a", 0.3175, 0.1855, 0.7002], ["O", "4a", 0.3438, 0.0665, 0.3966], ["O", "4a", 0.3603, 0.4527, 0.2798], ["O", "4a", 0.4487, 0.3689, 0.6582]], "relaxed_in": "r²SCAN", "starting_structure": "a calculated one from the Materials Project"}, "values": {"conductivity_W_per_m_K": null}, "ground_state": {"method": "r²SCAN", "program": "dft", "energy_above_hull_meV_per_atom": 12, "magnetic_order": "none"}, "notes_on_the_results": {"notes": ["The conductivity isn't settled, since the calculation gives its phonons a mean width of 9.4% of their frequencies, which is too wide for the method, whose limit is 8%. That width may be the method's error, since the crystal has stiff bonds, with phonons up to 1321 cm⁻¹, and where such bonds swing, as in a molecular ion, this method can overstate four-phonon scattering. Without four-phonon scattering, whose calculated rates are unsure once they are so high, the mean width would be 3.2%. The fitted force constants give no imaginary phonon.", "The solution itself came to 0.85 W/(m K), as a mean over directions. That and the figures below may be far off, and count as no values. In our tests, crystals that were too anharmonic mostly came out at 0.4 to 0.9 times their measured conductivities, but CuI at 4 times. The force constants were fitted to the forces in 142 randomly displaced supercells, with Born charges found by perturbation theory with r²SCAN.", "By direction, the solution came to 0.87 W/(m K) along a, 0.81 along b and 1.01 along c, and its principal values are 0.74, 0.81 and 1.01. The lowest lies 6° from the normal to b and c.", "The heat capacity is 1.78 MJ/(m³ K). In displacements as large as classical thermal motion's, the cubic forces are 13% of the harmonic ones. The strongest bonds set that figure, which says little of a loosely held atom. Over all the modes, most of which carry little heat, the phonons' widths are on average 9.4% of their frequencies, and would be 3.2% without four-phonon scattering. Four-phonon collisions make 42% of the scattering of those that carry the heat.", "Half of the heat is carried by phonons below 108 cm⁻¹, and nine tenths below 508, in a spectrum that reaches 1321 and whose widest gap runs from 780 to 935. Half is carried by free paths of over 0.89 nm, in modes that hold 5.4% of the heat capacity. Half is carried by phonons that are faster than 1.5 km/s, and half by those that live longer than 0.69 ps. These medians follow whichever modes still carry the heat, so more scattering can raise them.", "By frequency, in steps of 100 cm⁻¹ from zero, the shares of the heat are 49, 15, 9, 6, 11, 4, 1 and 2%, with 3% above 800. By branch, counted from the lowest at each wavevector, the first 6 carry 14, 15, 10, 2, 2 and 1%, and the other 72 together 56%.", "These are the 8 modes with the largest shares of the heat on this mesh of 210 wavevectors, each with its number of equivalent wavevectors, its frequency, speed and lifetime, and their joint share: branch 2 at q = (0, 1/7, 0), ×2, 27 cm⁻¹, 3.5 km/s, 9.4 ps, 6.2%; branch 3 at q = (0, 0, 1/5), ×2, 35 cm⁻¹, 4.0 km/s, 3.2 ps, 3.4%; branch 3 at q = (1/3, 0, 0), ×2, 40 cm⁻¹, 4.0 km/s, 2.8 ps, 3.0%; branch 1 at q = (0, 1/7, 0), ×2, 20 cm⁻¹, 2.9 km/s, 6.0 ps, 2.7%; branch 1 at q = (1/3, 1/7, −1/5), ×4, 30 cm⁻¹, 2.7 km/s, 3.5 ps, 2.6%; branch 2 at q = (0, 0, 1/5), ×2, 26 cm⁻¹, 2.7 km/s, 5.5 ps, 2.5%; branch 1 at q = (1/3, 0, −1/5), ×2, 20 cm⁻¹, 2.4 km/s, 6.9 ps, 2.5%; branch 1 at q = (1/3, 0, 0), ×2, 30 cm⁻¹, 2.9 km/s, 2.8 ps, 1.5%. The modes nearest Γ also stand for the longer waves that the mesh misses, so their shares, and those of the lowest frequencies, depend on the mesh. The four-phonon rates are sampled at random, so the lifetime and share of a mode that is scattered mostly that way can be far off.", "It would be 60% higher without four-phonon scattering, the same with one isotope of each element, and the same by relaxation times. Tunnelling between modes gives 64% of it, or 0.55 W/(m K), which is left out of the shares of the heat above. Our own correction for the longest sound waves, which phono3py's mesh samples poorly, gives 4% of the conductivity. In grains of 100 nm, whose walls scatter every phonon, it is 0.84 W/(m K), or 99% as much. That includes 0.55 W/(m K) of tunnelling, which was calculated again with the walls' scattering added to the modes' widths. Of the heat in those grains, tunnelling aside, half is carried below 124 cm⁻¹ and nine tenths below 514, and the lowest three branches carry 36%. With tunnelling, the conductivity within such a grain is 0.86 W/(m K) along a, 0.79 along b and 1.00 along c. Tunnelling isn't calculated again for the mean values without four-phonon scattering and with one isotope of each element, but is held at 0.55 W/(m K).", "By the fitted force constants, the lowest optical mode at Γ is 60 cm⁻¹, with 79% of its kinetic energy on O (30% on O4 and 17% on O9) and 11% on Y; and the lowest mode of the waves that double the cell, at the zone-boundary point q = (1, 0, 0), is 41 cm⁻¹, with 59% of its kinetic energy on O (14% on O6 and 11% on O2), 24% on Y and 18% on P. A mode can be low because its atoms are heavy, so these shares needn't show which atom is held most loosely.", "At 300 K its phonons are strongly damped. Heat then also shifts their frequencies, which is left out, and can change the value by a third or more. The widths and the four-phonon share may be too high, and the conductivity too low, since the crystal has stiff bonds, with phonons up to 1321 cm⁻¹, and where such bonds swing, as in a molecular ion, this method can overstate four-phonon scattering.", "A separate calculation of its harmonic spectrum, by frozen waves, found no imaginary mode at its own wavevectors.", "The remaining notes are on the crystal's structure and ground state.", "The crystal lies 12 meV per atom above another structure of this formula, a measured one (COD 1533452) in space group P2_1/m."]}, "run_times": {"this_property": ["Drawing of randomly displaced supercells: 5 s on 4 vCPUs (AMD EPYC).", "r²SCAN single point, 144 runs: from 7 s (104 atoms, 2 k-points) to 27 s (130 atoms, 6 k-points) on 16 vCPUs, summing to 30 min.", "r²SCAN single point, 2 runs (78 atoms, 2 k-points): 15 to 18 s each on 4 vCPUs (AMD EPYC).", "r²SCAN DFPT permittivity and Born charges with their ground state (26 atoms, 30 k-points, further k-points of its own for the field's response): 83 s on 4 vCPUs (AMD EPYC).", "phono3py and FourPhonon, phonon Boltzmann transport with three-phonon scattering and randomly sampled four-phonon processes, after a fit of force constants to given forces (26 atoms, 210 three-phonon q-points): 27 min on 16 vCPUs (AMD EPYC).", "Together these used 15 vCPU-hours."]}}